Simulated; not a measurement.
{"material": "amorphous N₃₉H₃₁Si₃₀ at 2.412 g/cm³", "family": "covalent amorphous films", "design": {"base": "Si", "second": "N", "second_percent": 39, "third": "H", "third_percent": 31, "fourth": null, "fourth_percent": 0, "packing": 90}, "nominal_atomic_percent": {"H": 31.0, "N": 39.0, "Si": 30.0}, "method": "One cell of this glass, which learned potentials quenched from the melt and DFT then relaxed. One cell's values scatter about the glass's. Springs hindered gas molecules from forming while it was hot, and where there is Si they also hinder any O from bonding to C or H. The density is an input. So fast a quench leaves far more dangling bonds than a real film has, and the composition may really crystallise or unmix. VASP then calculated the cells in r²SCAN+rVV10 at one k-point, without spin. A learned potential proposes how the ions follow a strain or a field, and directions in which it slides are pinned. That can leave one cell's modulus a fifth too high. The moduli are Voigt's averages, an upper bound. Neighbours are counted within 0.4 Å of the sum of their covalent radii but not across four-membered rings, and their means are over the atoms other than hydrogen. The mean bond length averages each kind of bond's median, and leaves out bonds to hydrogen. The formation energy is from the elements' crystals and molecules, with no correction. The electrons' responses are plain r²SCAN's. The spectrum is of independent electrons on a finer mesh, with the empty bands raised by HSE06's shift. The index is at 633 nm, from ε∞ in a finite field, with that spectrum's dispersion.", "check_against_measurements": {"summary": "Against measurements on deposited films, at their measured densities, this method's mean error, and its root-mean-square error in a change, were: Young's modulus 15% high and 31% (9 cases, and 4 with no value); index 31% high and 76% (10 cases, and 7 with no value); dielectric constant κ 4% low and 23% (13 cases, and 1 with no value). Over amorphous materials of all sorts, they were 1% high and 2% for 50 bond lengths, and 1% high and 13% for 53 coordination numbers. The index did no better than predicting no change. No formation energy or thermal conductivity was compared.", "properties": {"Young's modulus": {"bar": "missed, with an error in a change of 31%, against a bar of 22% and 143% for predicting no change", "least_change_taken_as_resolved": "37%"}, "dielectric constant κ": {"bar": "missed, with an error in a change of 23%, against a bar of 15% and 40% for predicting no change", "least_change_taken_as_resolved": "27%"}, "mean bond length": {"bar": "missed, with an error in a change of 2.7% among films, against a bar of 2% and 22% for predicting no change", "least_change_taken_as_resolved": "4%"}, "mean coordination number": {"bar": "missed, with an error in a change of 13% (15% among films), against a bar of 10% and 69% for predicting no change", "least_change_taken_as_resolved": "17%"}}, "failed": {"refractive index": "an error in a change of 76%, against a bar of 3.5% and 18% for predicting no change"}}, "atoms_in_the_cell": {"H": 39, "N": 49, "Si": 38}, "density_g_per_cm3": 2.412, "youngs_modulus_gpa": 127.253, "mean_coordination": 3.448, "mean_bond_length_angstrom": 1.747, "formation_energy_ev_per_atom": -0.731, "pressure_gpa": 0.518, "bulk_modulus_gpa": 88.655, "shear_modulus_gpa": 50.466, "electronic_dielectric_constant": 3.753, "hse06_gap_between_levels_at_gamma_ev": 2.953, "failures": [], "structure_from_the_learned_potential": {"cubic_cell_side_angstrom": 10.727, "positions_angstrom": {"H": [[3.957, 8.636, 8.057], [7.3, 0.291, 2.095], [8.974, 4.513, 3.719], [7.716, 6.792, 9.209], [0.556, 1.713, 4.225], [2.129, 9.344, 6.39], [4.794, 8.901, 5.525], [6.664, 8.617, 7.661], [0.697, 7.534, 8.937], [2.675, 1.415, 9.566], [6.157, 0.651, 7.084], [2.047, 9.824, 8.787], [7.9, 5.489, 7.287], [2.828, 7.046, 9.809], [2.584, 0.733, 7.795], [8.527, 4.627, 10.034], [5.041, 6.416, 1.473], [1.127, 9.634, 4.023], [9.46, 4.921, 1.784], [10.041, 4.811, 7.395], [5.468, 7.533, 9.325], [8.188, 6.283, 1.699], [0.713, 2.776, 6.543], [6.234, 4.194, 2.428], [8.164, 8.21, 0.213], [4.727, 0.419, 8.331], [7.297, 9.828, 10.157], [5.549, 1.142, 2.987], [7.408, 2.168, 1.459], [9.291, 8.515, 8.877], [5.509, 0.274, 0.789], [0.272, 9.947, 10.352], [9.663, 2.791, 9.585], [0.563, 4.385, 4.225], [7.608, 8.385, 2.535], [6.794, 4.086, 0.657], [10.009, 6.447, 10.399], [3.401, 8.76, 10.428], [6.458, 6.425, 0.511]], "N": [[10.384, 8.044, 6.62], [5.43, 8.104, 5.492], [1.904, 6.656, 1.866], [5.63, 5.572, 4.462], [8.082, 7.223, 4.924], [4.566, 2.714, 0.251], [8.294, 1.999, 0.999], [3.133, 6.853, 4.524], [2.661, 3.779, 8.107], [4.425, 0.176, 9.273], [7.253, 10.013, 4.376], [6.302, 2.249, 4.938], [10.468, 4.949, 1.944], [7.925, 10.442, 9.65], [9.505, 10.482, 2.288], [6.521, 2.032, 9.72], [3.742, 2.996, 5.434], [7.41, 9.067, 7.132], [1.529, 10.056, 5.976], [0.245, 2.663, 7.437], [9.736, 10.691, 7.407], [8.224, 2.26, 6.527], [1.467, 1.883, 4.637], [5.356, 3.074, 7.45], [3.761, 8.863, 2.433], [8.989, 1.616, 3.809], [1.398, 9.78, 3.055], [9.263, 1.952, 9.189], [0.256, 6.8, 4.257], [1.739, 1.728, 9.829], [1.707, 6.256, 6.922], [3.072, 1.193, 7.039], [2.277, 3.971, 1.159], [10.168, 7.893, 1.906], [7.054, 5.34, 6.731], [2.855, 6.023, 9.784], [2.818, 1.019, 1.608], [9.794, 9.494, 4.801], [5.85, 4.919, 9.255], [0.233, 2.107, 1.44], [3.711, 0.452, 4.302], [1.521, 4.595, 4.491], [4.245, 5.939, 1.946], [8.253, 4.312, 4.405], [0.788, 10.126, 0.482], [4.334, 5.761, 7.024], [9.885, 5.638, 7.975], [0.323, 4.04, 9.995], [3.951, 3.219, 3.091]], "Si": [[6.292, 10.457, 2.983], [5.192, 1.187, 10.396], [2.894, 5.493, 7.997], [5.964, 3.564, 10.305], [0.289, 6.909, 7.675], [3.442, 9.488, 9.156], [2.979, 10.426, 2.837], [0.119, 9.496, 1.939], [4.603, 6.594, 5.459], [6.494, 2.017, 6.677], [8.839, 10.556, 3.896], [3.69, 2.784, 7.114], [5.683, 4.763, 7.559], [2.474, 3.239, 4.389], [5.05, 4.726, 3.079], [1.648, 6.178, 5.151], [4.724, 1.986, 4.314], [8.017, 2.631, 4.815], [8.483, 7.727, 1.556], [6.392, 6.477, 9.777], [3.2, 7.283, 2.819], [1.22, 3.053, 8.833], [3.405, 2.677, 1.472], [8.598, 9.656, 8.258], [2.432, 0.714, 5.506], [2.768, 5.577, 0.77], [0.309, 6.531, 2.489], [9.745, 7.752, 5.034], [10.605, 9.721, 6.301], [7.323, 5.62, 5.06], [0.573, 3.743, 0.977], [7.081, 8.635, 5.482], [9.819, 5.213, 9.633], [8.026, 1.363, 10.125], [5.345, 8.898, 1.631], [9.482, 1.466, 2.093], [9.541, 1.707, 7.543], [1.344, 1.011, 0.613]]}}, "structure_relaxed_by_dft": {"cubic_cell_side_angstrom": 10.727, "positions_angstrom": {"H": [[4.318, 8.448, 8.82], [7.342, 0.23, 2.077], [8.923, 4.431, 3.683], [7.932, 6.745, 9.454], [0.522, 1.662, 4.283], [2.134, 9.4, 6.512], [4.926, 8.396, 4.596], [6.459, 9.096, 7.514], [0.673, 7.572, 8.963], [2.569, 1.379, 9.532], [6.09, 0.645, 7.192], [2.385, 9.694, 8.507], [7.908, 5.527, 7.326], [2.86, 7.071, 9.797], [2.626, 0.651, 7.761], [8.501, 4.608, 10.015], [5.072, 6.242, 1.467], [1.527, 9.447, 3.882], [9.448, 5.099, 1.751], [10.02, 4.846, 7.368], [5.83, 7.54, 8.806], [8.251, 6.367, 1.394], [0.663, 2.794, 6.516], [6.288, 3.932, 2.554], [8.364, 8.439, 0.144], [4.394, 0.528, 8.491], [7.082, 9.917, 9.978], [5.635, 1.242, 3.018], [7.313, 2.042, 1.474], [9.266, 8.55, 8.842], [5.592, 0.559, 0.916], [0.273, 10.026, 10.315], [9.659, 2.778, 9.608], [0.39, 4.21, 4.469], [7.636, 8.35, 2.426], [6.82, 4.228, 0.741], [9.992, 6.474, 10.372], [2.691, 8.814, 10.563], [6.199, 6.914, 0.377]], "N": [[10.38, 8.057, 6.617], [5.372, 8.034, 5.493], [2.012, 6.624, 1.913], [5.676, 5.46, 4.484], [8.099, 7.189, 4.925], [4.567, 2.89, 0.304], [8.21, 1.938, 1.01], [3.159, 6.461, 4.581], [2.635, 3.785, 8.105], [4.264, 0.295, 9.48], [7.178, 9.9, 4.248], [6.274, 2.227, 5.014], [10.455, 5.044, 1.906], [7.798, 10.489, 9.528], [9.577, 10.489, 2.307], [6.489, 2.144, 9.753], [3.718, 3.016, 5.448], [7.372, 9.093, 7.059], [1.556, 10.004, 5.926], [0.196, 2.707, 7.414], [9.755, 10.697, 7.391], [8.189, 2.222, 6.569], [1.446, 1.829, 4.664], [5.335, 3.088, 7.485], [4.397, 8.192, 2.93], [8.905, 1.57, 3.812], [1.631, 9.754, 2.915], [9.25, 1.941, 9.21], [0.298, 6.817, 4.27], [1.651, 1.761, 9.773], [1.692, 6.245, 6.953], [3.084, 1.169, 7.02], [2.201, 4.017, 1.116], [10.265, 7.933, 1.904], [7.077, 5.321, 6.762], [2.873, 6.045, 9.776], [2.684, 1.261, 1.583], [9.761, 9.489, 4.791], [5.93, 4.997, 9.296], [0.122, 2.191, 1.413], [3.719, 0.516, 4.256], [1.361, 4.485, 4.583], [4.329, 5.648, 1.856], [8.3, 4.265, 4.468], [0.758, 10.241, 0.454], [4.357, 5.73, 7.084], [9.87, 5.666, 7.962], [0.28, 4.07, 9.962], [3.891, 3.234, 3.124]], "Si": [[6.233, 10.437, 2.866], [5.153, 1.332, 10.484], [2.898, 5.496, 8.016], [5.993, 3.679, 10.387], [0.286, 6.939, 7.691], [3.491, 9.453, 9.508], [3.153, 10.616, 2.627], [0.229, 9.539, 1.935], [4.63, 6.476, 5.508], [6.458, 1.993, 6.747], [8.778, 10.499, 3.853], [3.669, 2.785, 7.121], [5.706, 4.76, 7.611], [2.428, 3.21, 4.411], [5.106, 4.59, 3.109], [1.613, 6.067, 5.193], [4.719, 1.976, 4.315], [7.979, 2.589, 4.856], [8.59, 7.816, 1.45], [6.49, 6.584, 9.693], [3.369, 6.977, 2.937], [1.181, 3.087, 8.806], [3.354, 2.81, 1.474], [8.558, 9.666, 8.191], [2.463, 0.664, 5.466], [2.805, 5.567, 0.759], [0.393, 6.569, 2.498], [9.75, 7.747, 5.025], [10.62, 9.726, 6.265], [7.347, 5.583, 5.082], [0.508, 3.811, 0.96], [7.011, 8.577, 5.434], [9.777, 5.234, 9.614], [7.963, 1.381, 10.104], [4.738, 9.27, 1.628], [9.435, 1.467, 2.097], [9.53, 1.706, 7.559], [1.268, 1.133, 0.588]]}}, "run_times": ["melt and quenches on learned NEPs in LAMMPS, and an anneal on PET-MAD-S 1.6, 6 runs (126 to 128 atoms): 6,297 to 7,651 s each on 4 vCPUs (AMD EPYC).", "r²SCAN+rVV10 relaxation in VASP, 6 runs (126 to 128 atoms): 1,369 to 2,783 s each on 16 vCPUs (AMD EPYC, Intel Xeon).", "r²SCAN response to a field in VASP (126 atoms): 1,183 s on 16 vCPUs (AMD EPYC).", "r²SCAN+rVV10 force constants in VASP (126 atoms): 914 s on 16 vCPUs (AMD EPYC).", "r²SCAN+rVV10 elastic constants in VASP, 3 runs (126 to 128 atoms): 618 to 1,053 s each on 16 vCPUs (AMD EPYC, Intel Xeon).", "HSE06 levels in VASP (126 atoms): 78 s on 16 vCPUs (Intel Xeon).", "r²SCAN optical spectrum in VASP (126 atoms): 324 s on 16 vCPUs (Intel Xeon)."]}